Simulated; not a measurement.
{"formula": "ZrCu2P2", "space_group": "P-3m1", "property": "plasma frequency and Fermi velocity", "method": {"name": "r²SCAN", "program": "The DFT code and BoltzTraP2 26.3.1", "known_error": "In our tests on 28 metals, its plasma frequencies missed the measured ones by 13% in the median and were mostly too high, most of all in the magnets Fe and FeSn, at 1.7 and 2.6 times the measured."}, "notes": ["BoltzTraP2 interpolated the bands from 806 irreducible k-points. The sums over the Fermi surface are at 300 K, without spin–orbit coupling. The plasma frequency is Drude's, unscreened. All electrons are taken to have one mean free path λ, which isn't calculated. Correlations that make electrons heavier are left out."], "values": {"plasma_frequency_eV": 2.76, "rms_fermi_velocity_1e5_m_per_s": 6.35, "resistivity_times_mean_free_path_1e-16_ohm_m2": 42.5, "lowest_plasma_frequency_eV": 2.5, "highest_plasma_frequency_eV": 3.21, "resistivity_times_mean_free_path_along_best_axis_1e-16_ohm_m2": 31.8, "resistivity_times_mean_free_path_along_worst_axis_1e-16_ohm_m2": 51.2}, "structure": {"cell": {"a": 3.799, "c": 6.161}, "sites": [["Zr", "1a", 0, 0, 0], ["Cu", "2d", "1/3", "2/3", 0.3614], ["P", "2d", "1/3", "2/3", 0.748]], "relaxed_in": "r²SCAN", "starting_structure": "a calculated one from the Materials Project"}, "ground_state": {"method": "r²SCAN", "program": "dft", "energy_above_hull_meV_per_atom": 0, "magnetic_order": "none"}, "notes_on_the_results": {"notes": ["The plasma frequency is 2.50 eV in the ab plane and 3.21 along c, with a root mean square of 2.76.", "The resistivity times λ is 51.2 × 10⁻¹⁶ Ω m² in the ab plane and 31.8 along c, with a harmonic mean of 42.5."]}, "run_times": {"this_property": ["r²SCAN single point with band energies, 4 runs (5 atoms, 756 k-points): from 5 s (bands at 119 k-points) to 20 s (bands at 320 k-points) on 4 vCPUs, summing to 48 s.", "r²SCAN single point with band energies (5 atoms, 756 k-points, bands at 806 k-points): 7 s on 16 vCPUs (AMD EPYC).", "BoltzTraP2, band interpolation and Boltzmann transport, 3 runs (5 atoms, 5 bands): from 4 s (119 irreducible k-points) to 6 s (806 irreducible k-points) on 4 vCPUs (AMD EPYC), summing to 14 s.", "Together these used 6.0 vCPU-minutes."]}}